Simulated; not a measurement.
{"formula": "Hf3In3Al2", "space_group": "P-62m", "property": "plasma frequency and Fermi velocity", "method": {"name": "r²SCAN", "program": "The DFT code and BoltzTraP2 26.3.1", "known_error": "In our tests on 28 metals, its plasma frequencies missed the measured ones by 13% in the median and were mostly too high, most of all in the magnets Fe and FeSn, at 1.7 and 2.6 times the measured."}, "notes": ["BoltzTraP2 interpolated the bands from 285 irreducible k-points. The sums over the Fermi surface are at 300 K, without spin–orbit coupling. The plasma frequency is Drude's, unscreened. All electrons are taken to have one mean free path λ, which isn't calculated. Correlations that make electrons heavier are left out."], "structure": {"cell": {"a": 7.663, "c": 3.219}, "sites": [["Hf", "3f", 0.3991, 0, 0], ["In", "3g", 0.7587, 0, 0.5], ["Al", "2d", "1/3", "2/3", 0.5]], "relaxed_in": "r²SCAN", "starting_structure": "a calculated one from the Alexandria database"}, "values": {"plasma_frequency_eV": 3.35, "rms_fermi_velocity_1e5_m_per_s": 4.4, "resistivity_times_mean_free_path_1e-16_ohm_m2": 22.4, "lowest_plasma_frequency_eV": 2.1, "highest_plasma_frequency_eV": 4.99, "resistivity_times_mean_free_path_along_best_axis_1e-16_ohm_m2": 11.0, "resistivity_times_mean_free_path_along_worst_axis_1e-16_ohm_m2": 46.8}, "ground_state": {"method": "r²SCAN", "program": "dft", "energy_above_hull_meV_per_atom": 90, "magnetic_order": "none"}, "notes_on_the_results": {"notes": ["The plasma frequency is 2.10 eV in the ab plane and 4.99 along c, with a root mean square of 3.35. On their own k-mesh, these sums have 0.45 states per eV and atom at the Fermi level.", "The resistivity times λ is 46.8 × 10⁻¹⁶ Ω m² in the ab plane and 11.0 along c, with a harmonic mean of 22.4.", "The remaining notes are on the crystal's structure and ground state.", "Spin–orbit coupling takes the ground state's density of states at the Fermi level from 0.45 to 0.34 per eV per atom."]}, "run_times": {"this_property": ["r²SCAN single point with band energies, 2 runs (8 atoms, 300 k-points): 23 s (bands at 56 k-points) and 48 s (bands at 132 k-points) on 4 vCPUs (Intel Xeon).", "r²SCAN single point with band energies, 3 runs (8 atoms, 300 k-points): from 11 s (bands at 285 k-points) to 36 s (bands at 320 k-points) on 16 vCPUs, summing to 64 s.", "BoltzTraP2, band interpolation and Boltzmann transport, 3 runs (8 atoms, 6 bands): from 3 s (56 irreducible k-points) to 5 s (285 irreducible k-points) on 4 vCPUs (AMD EPYC), summing to 12 s.", "Together these used 23 vCPU-minutes."]}}